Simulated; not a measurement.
{"formula": "LaZn2PN4", "space_group": "I-42m", "property": "lattice thermal conductivity", "of": {"temperature_K": 600}, "method": {"name": "the phonons' Boltzmann equation with three-phonon, four-phonon and isotope scattering, and wave-like tunnelling between branches, on forces from r²SCAN", "program": "The DFT code, phono3py 4.13 and FourPhonon 1.3, with our own scripts for the force constants", "known_error": "In our test of r²SCAN near 300 K on 44 crystals that are bonded in three dimensions, it lay typically 13% above single crystals' measured values and 50% above polycrystals', and one in ten was off by a factor of 2."}, "notes": ["The crystal is taken as perfectly ordered, and any mixing of its elements on one kind of site, as in a solid solution, would usually lower the conductivity, and greatly if their masses differ widely.", "The conductivity is a mean over directions, for the perfect lattice as it is at 0 K, whether or not that survives to this temperature.", "The force constants were fitted to the forces in 140 randomly displaced supercells, with Born charges found by perturbation theory with r²SCAN.", "The strongest bonds set the cubic forces' share, which says little of a loosely held atom.", "The carriers' medians are weighted by the heat that each mode carries, and that of the free path needn't be the product of the other two. These medians follow whichever modes still carry the heat, so more scattering can raise them.", "Branches are counted from the lowest at each wavevector.", "The phonons' mesh has 1,134 wavevectors, and a listed mode's share of the heat is that of all its equivalent wavevectors together. The modes nearest Γ also stand for the longer waves that the mesh misses, so their shares, and those of the lowest frequencies, depend on the mesh.", "Tunnelling between branches is in the conductivity, and is left out of the shares of the heat and of the medians.", "The grains' walls are taken to scatter every phonon. The values by axis within one grain have the bulk crystal's tunnelling.", "Wavevectors q are in the reciprocal axes of the conventional cell.", "The remaining notes are on the crystal's structure and ground state.", "The gap in r²SCAN is typically 20 to 30% too narrow, by our tests."], "values": {"conductivity_W_per_m_K": 4.1, "conductivity_by_axis_W_per_m_K": {"a": 4.5, "b": 4.5, "c": 3.2}, "isotopically_pure_conductivity_W_per_m_K": 4.1, "conductivity_in_100_nm_grains_W_per_m_K": 3.0, "conductivity_by_axis_within_one_100_nm_grain_W_per_m_K": {"a": 3.3, "b": 3.3, "c": 2.3}, "frequency_below_which_heat_is_carried_in_100_nm_grains_cm-1": {"50%": 80, "90%": 287}, "percent_of_heat_by_the_lowest_three_branches_in_100_nm_grains": 71, "lattice_thermal_diffusivity_mm2_per_s": 1.3, "isochoric_heat_capacity_MJ_per_m3_K": 3.13, "heat_carriers": {"median_free_path_nm": 26, "median_speed_km_per_s": 3.4, "median_lifetime_ps": 6.5, "percent_of_heat_capacity_that_carries_half_the_heat": 0.52}, "frequency_below_which_heat_is_carried_cm-1": {"50%": 66, "90%": 207}, "percent_of_heat_by_frequency_cm-1": {"0 to 50": 30, "50 to 100": 42, "100 to 150": 11, "150 to 200": 7, "200 to 250": 3, "250 to 300": 1, "300 to 350": 3, "over 350": 4}, "percent_of_heat_by_branch": {"1": 26, "2": 23, "3": 30, "4": 3, "5": 3, "6": 2, "7 to 24": 13}, "modes_that_carry_the_most_heat": [{"branch": 3, "at": "q = (1/9, 0, 0)", "equivalent_wavevectors": 4, "frequency_cm-1": 50, "speed_km_per_s": 6.9, "lifetime_ps": 17, "percent_of_heat": 6.2}, {"branch": 2, "at": "q = (1/9, 0, 0)", "equivalent_wavevectors": 4, "frequency_cm-1": 28, "speed_km_per_s": 3.9, "lifetime_ps": 43, "percent_of_heat": 4.9}, {"branch": 3, "at": "q = (1/9, 0, 1/7)", "equivalent_wavevectors": 8, "frequency_cm-1": 66, "speed_km_per_s": 6.6, "lifetime_ps": 8.1, "percent_of_heat": 4.5}, {"branch": 3, "at": "q = (1/9, 1/9, 0)", "equivalent_wavevectors": 4, "frequency_cm-1": 67, "speed_km_per_s": 6.5, "lifetime_ps": 15, "percent_of_heat": 4.2}, {"branch": 1, "at": "q = (1/9, 0, 0)", "equivalent_wavevectors": 4, "frequency_cm-1": 23, "speed_km_per_s": 3.3, "lifetime_ps": 48, "percent_of_heat": 4.0}, {"branch": 2, "at": "q = (1/9, 0, 1/7)", "equivalent_wavevectors": 8, "frequency_cm-1": 39, "speed_km_per_s": 3.8, "lifetime_ps": 15, "percent_of_heat": 2.9}, {"branch": 3, "at": "q = (1/9, 1/9, 1/7)", "equivalent_wavevectors": 8, "frequency_cm-1": 84, "speed_km_per_s": 6.4, "lifetime_ps": 5.5, "percent_of_heat": 2.6}, {"branch": 1, "at": "q = (1/9, 0, 1/7)", "equivalent_wavevectors": 8, "frequency_cm-1": 27, "speed_km_per_s": 2.9, "lifetime_ps": 23, "percent_of_heat": 2.5}], "heat_capacity_weighted_anharmonic_linewidth_percent_of_frequency": 3.6, "cubic_forces_at_classical_thermal_displacements_percent_of_harmonic": 18, "four_phonon_percent_of_heat_carrying_phonons_scattering": 10, "tunnelling_percent_of_conductivity": 9}, "structure": {"cell": {"a": 5.23, "c": 6.98}, "sites": [["La", "2a", 0, 0, 0], ["Zn", "4d", 0, 0.5, 0.25], ["P", "2b", 0, 0, 0.5], ["N", "8i", 0.1849, 0.1849, 0.3655]], "relaxed_in": "r²SCAN", "starting_structure": "a calculated one from the Alexandria database"}, "ground_state": {"method": "r²SCAN", "program": "dft", "energy_above_hull_meV_per_atom": 0, "magnetic_order": "none"}, "notes_on_the_results": {"notes": ["The conductivity would be 11% higher without four-phonon scattering, and unchanged in the relaxation-time approximation.", "Our own correction for the longest sound waves, which phono3py's mesh samples poorly, gives 15% of the conductivity.", "Tunnelling isn't calculated again for the mean values without four-phonon scattering, with one isotope of each element and in grains, but is held at 0.35 W/(m K).", "By the fitted force constants, the lowest optical mode at Γ is 155 cm⁻¹, moving the atoms mostly along c, with 100% of its kinetic energy on Zn; and the lowest mode of the waves that double the cell, at q = (1/2, 1/2, 0), is 79 cm⁻¹, with 56% of its kinetic energy on La and 38% on Zn.", "A separate calculation of its harmonic spectrum, by frozen waves, found no imaginary mode at its own wavevectors."]}, "run_times": {"this_property": ["Drawing of randomly displaced supercells: 2 s on 4 vCPUs (AMD EPYC).", "r²SCAN single point, 142 runs: from 9 s (24 atoms, 12 k-points) to 31 s (40 atoms, 12 k-points) on 4 vCPUs (AMD EPYC), summing to 41 min.", "r²SCAN single point, 2 runs (40 atoms, 16 k-points): 11 to 15 s each on 16 vCPUs (AMD EPYC).", "r²SCAN DFPT permittivity and Born charges with their ground state (8 atoms, 144 k-points, further k-points of its own for the field's response): 12 s on 4 vCPUs (AMD EPYC).", "phono3py and FourPhonon, phonon Boltzmann transport with three-phonon scattering and randomly sampled four-phonon processes, after a fit of force constants to given forces (8 atoms, 1,134 three-phonon q-points): 2.5 min on 16 vCPUs (Intel Xeon).", "Together these used 3.5 vCPU-hours."]}}